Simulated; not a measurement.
{"formula": "Sr3Cu3(PO4)4", "space_group": "P2_1/c", "property": "relaxed structure and formation energy", "method": {"name": "r²SCAN+U (U = 3 eV on Cu)", "program": "dft", "known_error": "On oxides, oxysalts and halides of mono- and divalent Cu in our tests, each left out of the fit of its elements' energies, it missed measured formation enthalpies by 0.02 eV per atom on average. Its competing phases and elements may have used any of our builds. Put on one zero, their energies agreed within 0.13 meV per atom in nine of ten, but about one magnetic run in fifty ended in another state."}, "notes": ["A learned potential took the relaxation's first steps, and DFT finished it. No distortion of lower symmetry was looked for, except any that an order of spins or orbitals brings, so the crystal may be unstable against one.", "The hull is built from a list of measured and predicted phases of these elements, in the same method. Most of those were relaxed by a learned potential and then loosely by DFT, which in a few left the potential's cell as it was.", "The energies of the metals with a U, and of O₂, F₂ and Cl₂, each have a shift that is fitted to measured formation enthalpies.", "A label such as Sr1 counts that element's sites, in the structure's order.", "The formation energy is relative to fcc Sr (ferromagnetic in r²SCAN, unlike the real metal; the moments lower that metal by about 8 meV per Sr atom), Cu's fitted energy, black P (measured enthalpies usually start from red P or else from white P, which lies higher) and O₂'s fitted energy.", "In our tests on ten oxides and oxychlorides of divalent Cu, the gap in r²SCAN with a U missed measured ones by 0.4 eV on average, and was from 1.0 too narrow to 0.4 too wide.", "r²SCAN+U can choose the wrong magnetic order, or give one to a crystal that really has none."], "caution": "Some of these results are doubtful; see the notes after them.", "structure": {"cell": {"a": 9.234, "b": 4.944, "c": 17.363, "beta": 119.93}, "sites": [["Sr", "2a", 0, 0, 0], ["Sr", "4e", 0.3068, 0.0354, 0.2638], ["Cu", "2d", 0.5, 0, 0.5], ["Cu", "4e", 0.2037, 0.5315, 0.3788], ["P", "4e", 0.0313, 0.5225, 0.1633], ["P", "4e", 0.4389, 0.5107, 0.5874], ["O", "4e", 0.0205, 0.6705, 0.6438], ["O", "4e", 0.0916, 0.1323, 0.6091], ["O", "4e", 0.1393, 0.5742, 0.8513], ["O", "4e", 0.1719, 0.0185, 0.7622], ["O", "4e", 0.2693, 0.564, 0.5038], ["O", "4e", 0.4266, 0.191, 0.9187], ["O", "4e", 0.4356, 0.587, 0.6711], ["O", "4e", 0.4946, 0.2126, 0.5927]], "relaxed_in": "r²SCAN+U (U = 3 eV on Cu)", "before_relaxation": {"source": "a calculated one from the Materials Project", "space_group": "P2_1/c", "cell": {"a": 9.357, "b": 5.017, "c": 17.444, "beta": 119.55}, "sites": [["Sr", "2a", 0, 0, 0], ["Sr", "4e", 0.3059, 0.0348, 0.2639], ["Cu", "2d", 0.5, 0, 0.5], ["Cu", "4e", 0.2061, 0.5364, 0.379], ["P", "4e", 0.0331, 0.5206, 0.1631], ["P", "4e", 0.4387, 0.5099, 0.5877], ["O", "4e", 0.0228, 0.6755, 0.6434], ["O", "4e", 0.0928, 0.1362, 0.609], ["O", "4e", 0.1362, 0.5759, 0.8506], ["O", "4e", 0.1736, 0.0205, 0.7618], ["O", "4e", 0.2697, 0.5603, 0.5047], ["O", "4e", 0.4279, 0.1917, 0.9185], ["O", "4e", 0.4348, 0.5854, 0.6716], ["O", "4e", 0.496, 0.2141, 0.5938]]}}, "values": {"formation_energy_eV_per_atom": -2.528, "energy_above_hull_meV_per_atom": 0, "band_gap_eV": 2.18, "gap_is_direct": false, "least_direct_gap_eV": 2.33, "density_g_per_cm3": 4.03, "volume_Å3_per_atom": 13.21, "magnetic_order": "ferrimagnetic", "kind_of_order_is_decided_in_this_method": false, "net_moment_μB_per_formula_unit": 1.0, "dimensions_of_bonding": 3, "is_polar": false, "nearest_neighbours_Å": {"P–O": 1.52, "Cu–O": 1.91, "Sr–O": 2.45}, "neighbours": {"Sr1": "6 O (2 at 2.45, 2 at 2.47 and 2 at 2.55 Å)", "Sr2": "9 O at 2.51 to 3.00 Å", "Cu1": "4 O (2 at 1.94 and 2 at 1.96 Å) [CuO₄ square]", "Cu2": "5 O at 1.91 to 2.15 Å [1 more O at 2.87 Å]", "P1 and P2": "4 O at 1.52 to 1.57 Å", "O1": "1 P at 1.55 Å, 1 Cu at 2.15 Å (P–O–Cu 117°) and 2 Sr at 2.55 and 2.62 Å", "O2": "1 P at 1.52 Å and 2 Sr at 2.45 and 2.92 Å", "O3, O5 and O8": "1 P at 1.54 to 1.55 Å, 1 Cu at 1.94 to 2.02 Å (P–O–Cu 120 to 130°) and 1 Sr at 2.47 to 2.71 Å", "O4": "1 P at 1.57 Å, 1 Cu at 1.91 Å (P–O–Cu 139°) and 2 Sr at 2.53 and 3.00 Å", "O6": "1 P at 1.57 Å, 2 Cu at 1.96 and 2.12 Å and 1 Sr at 2.71 Å", "O7": "1 P at 1.52 Å and 2 Sr at 2.51 and 2.78 Å"}, "shortest_distances_of_other_pairs_Å": {"Sr–P": 3.3, "Cu–Cu": 3.4, "Sr–Cu": 3.45}, "lowest_mixture_of_other_formulas": [{"formula": "Sr2Cu(PO4)2", "space_group": "C2/m", "share_of_atoms": 0.5, "formation_energy_eV_per_atom": -2.777, "structure_is_from": "the Materials Project"}, {"formula": "SrCuP2O7", "space_group": "P2_1/c", "share_of_atoms": 0.423, "formation_energy_eV_per_atom": -2.543, "structure_is_from": "the Materials Project"}, {"formula": "CuO", "space_group": "C2/c", "share_of_atoms": 0.077, "formation_energy_eV_per_atom": -0.813, "structure_is_from": "the Materials Project"}], "energy_above_that_mixture_meV_per_atom": -1}, "notes_on_the_results": {"notes": ["Through its 6 O, Sr1 shares edges with 2 Sr and 2 Cu, and corners with 6 P. Through its 9 O, Sr2 shares edges with 1 Sr, 3 Cu and 3 P, and corners with 4 Sr, 1 Cu and 3 P. Through its 4 O, Cu1 shares edges with 2 Sr, and corners with 2 Cu (Cu–O–Cu 125°) and 4 P. Through its 5 O, Cu2 shares edges with 3 Sr, and corners with 1 Sr, 1 Cu (Cu–O–Cu 125°) and 5 P. Through its 4 O, P1 shares edges with 2 Sr, and corners with 3 Sr and 3 Cu. Through its 4 O, P2 shares an edge with 1 Sr, and corners with 3 Sr and 4 Cu.", "Another structure of this formula, one from the Materials Project in space group C2/c, lies 1 meV per atom above the crystal, which counts as a tie, and has nearly the same volume.", "The relaxed crystal is itself among the listed phases, one from the Materials Project, and the Materials Project or the COD lists a sample in its space group.", "The magnetic order is undecided, since the lowest states are too close to rank with confidence.", "Occupations of the d shells' natural orbitals, out of 1 for each spin, with U = 3 eV on Cu: Cu1, majority 1.00 × 3, 0.99, 0.98 and minority 1.00 × 3, 0.98, 0.32; Cu2, majority 1.00 × 3, 0.99 × 2 and minority 1.00 × 3, 0.99, 0.28.", "The electrons with a U may settle in several states, and this is the lowest that a search found in this cell.", "The band gap runs from the top of the valence bands at the zone-boundary point k = (0, 0.5, 0.5) in the minority spin to the bottom of the conduction bands at the zone-boundary point k = (0.5, 0.5, −0.5) in the other. The least direct gap within one spin lies at a point near k = (0, 0.44, 0). Here k is in the reciprocal axes of the conventional cell."]}, "run_times": {"relaxation_and_ground_state": ["The learned potential PET-MAD, first guess at the structure, which DFT may not use (52 atoms): 32 s on 4 vCPUs (AMD EPYC).", "r²SCAN+U single point, 29 runs: from 11 s (52 atoms, 16 k-points, light settings) to 85 s (52 atoms, 60 k-points, spin-polarised) on 16 vCPUs (AMD EPYC), summing to 17 min.", "r²SCAN+U search for the lowest filling of the orbitals, 2 runs (52 atoms, 6 k-points, spin-polarised, light settings): 30 s to 3.1 min each on 16 vCPUs (AMD EPYC).", "r²SCAN+U relaxation (52 atoms, 16 k-points, spin-polarised, 8 steps): 62 s on 16 vCPUs (AMD EPYC).", "r²SCAN+U single point with band energies, 3 runs (52 atoms, 60 k-points, spin-polarised): from 69 s (bands at 9 k-points) to 97 s (bands at 45 k-points) on 16 vCPUs (AMD EPYC), summing to 4.2 min.", "Together these used 6.9 vCPU-hours."]}}